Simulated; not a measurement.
{"formula": "Ca6RuN5", "space_group": "Cmcm", "property": "band gap and magnetic moments under pressure", "method": {"name": "r²SCAN, from cells of slightly less and more volume with the shape and atoms relaxed, at 0 K", "program": "dft", "known_error": "In our tests of r²SCAN on nine mostly stiff crystals without moments, the gap's dE/d ln V was on average 1.0 eV from the measured one and its dE/dP 7 meV per GPa, though a soft crystal's error per GPa can be many times that, and those tests say nothing of a magnet's slopes."}, "notes": ["The remaining notes are on the crystal's structure and ground state.", "r²SCAN can choose the wrong magnetic order, or give one to a crystal that really has none."], "caution": "Some of these results are doubtful; see the notes after them.", "values": {"gap_slope_with_pressure_meV_per_GPa": -4.3, "gap_slope_with_log_volume_eV": 0.35, "least_direct_gap_slope_with_log_volume_eV": 0.3, "log_moment_slope_with_log_volume": 0.16, "hydrostatic_bulk_modulus_GPa": 81.9}, "structure": {"cell": {"a": 10.769, "b": 6.297, "c": 12.378}, "sites": [["Ca", "8f", 0, 0.0954, 0.118], ["Ca", "16h", 0.196, 0.3004, 0.6174], ["Ru", "4c", 0, 0.4815, 0.25], ["N", "4c", 0, 0.792, 0.25], ["N", "8e", 0.1674, 0, 0], ["N", "8g", 0.1533, 0.3484, 0.25]], "relaxed_in": "r²SCAN", "starting_structure": "a guess, made by putting other elements into another crystal's structure, and relaxing or resizing it with learned potentials"}, "ground_state": {"method": "r²SCAN", "program": "dft", "energy_above_hull_meV_per_atom": 43, "band_gap_eV": 0.66, "magnetic_order": "antiferromagnetic", "kind_of_order_is_decided_in_this_method": false}, "notes_on_the_results": {"notes": ["With 2% less and more volume (steps of 0.02 in ln V), and the shape and atoms relaxed, in the same magnetic order, the pressure changes by +1.70 and −1.57 GPa, which is a bulk modulus of 81.9 GPa. Each 1% of volume changes a by 0.32%, b by 0.34% and c by 0.34%.", "The r²SCAN gap changes by −8 meV when squeezed and by +6 meV when stretched, so dE/d ln V is 0.35 eV and dE/dP is −4.3 meV per GPa.", "The least direct gap changes by −6 meV when squeezed and by +6 meV when stretched, so its dE/d ln V is 0.30 eV and its dE/dP is −3.7 meV per GPa.", "The integral of the spin density's size, which is 0.10 μB per atom, changes by −0.32% when squeezed and by +0.32% when stretched, so d ln m/d ln V is 0.16.", "A slope of under 1 eV in the volume is within the method's error, so even its sign is unsure.", "The remaining notes are on the crystal's structure and ground state.", "The crystal's relaxation began in space group P6_3/mcm with 24 atoms in the primitive cell, and didn't keep that symmetry.", "The magnetic order is undecided, since the lowest states are too close to rank with confidence.", "The gap depends on the order: in r²SCAN and on the same k-points, another state, with a net moment of 1.0 μB per formula unit, has a gap that is 0.10 eV narrower.", "Without a U, the gap in r²SCAN of a compound with moments on an open d shell can be several times too narrow.", "The ground state leaves out spin–orbit coupling, which is strong on Ru, and can change or remove the moments, and with them the order and any gap."]}, "run_times": {"this_property": ["r²SCAN relaxation in a fixed cell, 6 runs (24 atoms, 108 k-points, spin-polarised): from 34 s (1 step) to 1.8 min (7 steps) on 16 vCPUs (AMD EPYC), summing to 8.2 min.", "r²SCAN single point with band energies, 3 runs (24 atoms, 108 k-points, bands at 28 k-points, spin-polarised): 38 to 45 s each on 16 vCPUs (AMD EPYC), summing to 2.0 min.", "Together these used 2.7 vCPU-hours."]}}